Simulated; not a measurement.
{"property": "capture of carriers at a defect's level", "host": "monoclinic HfO₂", "formula": "HfO2", "space_group": "P2_1/c", "defect": "Ba on a site of Hf next to a vacancy of O", "symbol": "Ba_Hf–v_O", "level": "(-2/-3)", "lies_on": "site 2 of O's 2 kinds (3 Hf at a mean 2.08 Å in the crystal)", "series": ["Capture at the levels of Ba_Hf–v_O in monoclinic HfO₂", "Capture at the (-2/-3) level of Ba_Hf in monoclinic HfO₂, alone and with a neighbouring defect", "Capture at the (-2/-3) level of v_O in monoclinic HfO₂, alone and with a neighbouring defect"], "method": "Every value is calculated by DFT, and not measured, in our plane-wave PAW DFT code. Each is under its method's name: the screened hybrid HSE06; DD-r²SCAN, which is r²SCAN with a share of 1/ε∞ = 0.22 of unscreened exact exchange; the middle-range hybrid HISS; or plain r²SCAN, whose gap is too narrow. The cell has 144 sites, on r²SCAN's lattice, with one mean-value k-point and smooth cutoffs centred on 510 eV (HSE06 and HISS) and 540 eV (DD-r²SCAN and r²SCAN). Each charge's start came from a search of many sites, shapes and spins in r²SCAN and HSE06, on an earlier build. HSE06 relaxed those starts. To find two states that a downhill path joins, one charge's structure is then given the other charge and relaxed. Each method relaxed both states at those spins, and followed each along the line through the minima, with closed shells kept unpolarised. Lower electronic states were searched for at both minima's structures, and not at the other points. The points take a looser SCF tolerance than the default, which moved a test's energy by under 0.2 meV. Where the carrier leaves its orbital on the defect, the difference of the two curves is extended as a straight line. Levels have Kumagai and Oba's correction (Phys. Rev. B 89, 195205), and count from that method's own band edges. The ions beyond the cell are added, as a second vibration that a point charge displaces, to the relaxation energies, Huang–Rhys factors, light, barriers and cross-sections. Cross-sections follow Alkauskas, Yan and Van de Walle (Phys. Rev. B 90, 075202), on each method's anharmonic curves. All take HSE06's electron–phonon coupling with the bands within 26 meV of the edge, uncorrected for the cell's charge, and a point charge's Sommerfeld factor at HSE06's harmonic mean mass. That analysis is by our own code. There is no spin–orbit coupling, dispersion term, vibrational entropy or narrowing of the gap by vibrations.", "lab_check": {"result": "This kind missed most of the marks that were set before it was compared with measurements. Only its levels passed. The figures are HSE06's, mostly for Si, Ge and GaN, and no gate oxide or silicon nitride was checked.", "levels": "Passed in HSE06 and DD-r²SCAN, and missed in the other two. 55 of 57 were found, and missed by 0.13 eV on average (10% of the gap), and by up to 0.67. DD-r²SCAN's missed by 0.13, HISS's by 0.18 and r²SCAN's by 0.28. Differences within a host missed by 0.14 eV, which is 90% of their mean size, though those over 0.2 eV had the right sign in 93% of pairs. The only three in oxides (Ga₂O₃ and ZnO) were all about 0.4 eV too shallow (34 to 71% of their depth). HSE06's gaps of GaN and AlN are 8% too narrow, and the other hybrids' 5 to 16% too wide. Oxides' gaps may be further off.", "relaxation_energies": "Missed. 20 were too large by 0.17 eV on average (53% of the measured mean), as an offset and not a factor, and the other hybrids' were larger still. In GaN about 0.07 eV of that comes from how the measured ones are defined. Changes within a host were good to 28%, and those over 0.1 eV had the right sign in 96% of pairs. Ten phonon energies were 37% too low, largely as they leave out the ions beyond the cell.", "light": "Missed. All 16 energies were too low, by 0.45 eV on average (17%; DD-r²SCAN's missed by 12% and HISS's by 11%) and by up to 1.3 in ZnO, though changes over 0.2 eV within a host all had the right sign. Ten widths in GaN were within 11% on average, but their order was unreliable.", "cross_sections": "Missed badly. 30 of 44 got a value. The 16 that release under three times their relaxation energy were off by a median factor of 10, and by up to 10⁵. The other 14 were off by a median factor of about 6,000, and by up to 10¹⁰ or more, nearly all too low, as were all 7 at attractive centres.", "barriers": "Missed. The cross-sections' own had a value for only 11, which missed by 0.02 eV on average, or as much as their size. Of the 16 classical barriers on the curves, 8 were under 0.1 eV, and the rest were 0.12 to 2.3 eV. So a high barrier or a small cross-section here doesn't show that the real capture is slow."}, "known_error": "A random sample, of 69 levels of 25 defects, was repeated in HSE06 in a cell about twice as large, at one k-point. In gaps over 2 eV the levels moved by 0.3% of the gap on average, the relaxation energies by 1.5% of their mean and the barriers by 5% of theirs. In narrower gaps those were 1.3%, 7% and 27%, the last mostly in a few cases. Cross-sections typically moved under twofold, but at worst by over 10⁵ (in Ge). By the later, fuller set of those repeats, about one in nine distances between the minima, and one in seven Huang–Rhys factors, moved by 10% or more. Searching 26 crossings in all coordinates changed their barriers by about 20% of their mean, and lowered 5 by over 0.1 eV. In a small cell, VASP's HSE06 repeated 172 sums of the two relaxation energies to 0.3% of their mean in the wider gaps, and to 0.5% in the narrower. In one more it ended in another electronic state, and was 55% higher. A barrier that rests on an extended curve is rough. Searching 61 defects again, with three times the random moves, found a lower state at 7 of their 183 stable charges (4%).", "definitions": "Q is the mass-weighted distance along the straight line from the higher charge's minimum (x = 0) to the lower's (x = 1). A charge's relaxation energy is its energy at the other's structure above its own minimum. Its phonon energy is from the cell's curvature along Q about that minimum, and its Huang–Rhys factor counts the phonons in its relaxation. A barrier on the curves is the least classical energy at which the two states meet, with the carrier at its band's edge. Tunnelling or a crossing off the line can make a real activation energy far lower, and a repulsive centre's field adds to it. Marcus's is (released − λ)²/4λ, for the mean relaxation energy λ, where the two are within twofold. A capture is inverted if it releases more than the final charge's relaxation energy. Light's energies are vertical ones, between the level and that band's edge. They're given where they lie in the gap and both charges keep the carrier on the defect, and don't show that it glows. A width is at half height, for a Gaussian. It takes one vibration along the line for all those in the cell, and so is narrower than they would give wherever soft and stiff ones both take part. A cross-section is for direct capture by many phonons alone, into one final structure, and is the coefficient over √(3kT/m), with the density-of-states mass. It leaves out capture through excited or hydrogen-like states, other vibrations, Auger capture and light, so a real one can be far larger. The carrier is taken to be in its band, though many oxides trap holes by themselves. A host's atom between the sites, with an empty site beside it, has sometimes just swung aside by about 1 Å, with its bonds whole. A small v is a vacancy.", "notes_with_values_in_HSE06_unless_they_name_another_method": ["In this host HSE06 traps a hole with no defect, about 0.11 eV from its band's edge. So a defect binds one only by as much as its level is deeper than that.", "Some of these results are doubtful; see the notes after them."], "band_gap_eV": {"HSE06": 5.72, "DD-r²SCAN": 6.58, "HISS": 6.58, "r²SCAN": 4.59}, "level_above_valence_band_eV": {"HSE06": 5.63, "DD-r²SCAN": 6.1, "HISS": 6.37, "r²SCAN": 4.74}, "distance_between_the_minima_u½Å": {"HSE06": 2.14, "DD-r²SCAN": 2.21, "HISS": 2.19, "r²SCAN": 2.07}, "longest_move_of_an_atom_Å": {"HSE06": 0.11, "DD-r²SCAN": 0.12, "HISS": 0.11, "r²SCAN": 0.11}, "part_of_each_relaxation_energy_from_ions_beyond_the_cell_eV": 0.28, "states": [{"charge": -2, "net_spin_μB": 0, "structure_in_HSE06": "One Ba lies 0.44 Å from a 7-fold site of Hf, with 7 O at 2.36 to 3.11 Å. A 3-fold site of O is empty, 1.67 Å from the Ba.", "relaxation_energy_eV": {"HSE06": 0.82, "DD-r²SCAN": 0.87, "HISS": 0.89, "r²SCAN": 0.76}, "phonon_energy_meV": {"HSE06": 31, "DD-r²SCAN": 32, "HISS": 32, "r²SCAN": 30}, "Huang_Rhys_factor": {"HSE06": 21.0, "DD-r²SCAN": 22.0, "HISS": 22.0, "r²SCAN": 19.0}}, {"charge": -3, "net_spin_μB": 1, "structure_in_HSE06": "One Ba lies 0.48 Å from a 7-fold site of Hf, with 7 O at 2.37 to 3.09 Å. A 3-fold site of O is empty, 1.64 Å from the Ba.", "relaxation_is_a_rough_one_from_an_extended_curve_in": "HSE06 and r²SCAN", "relaxation_energy_eV": {"HSE06": 0.74, "DD-r²SCAN": 0.79, "HISS": 0.8, "r²SCAN": 0.67}, "phonon_energy_meV": {"HSE06": 30, "DD-r²SCAN": 31, "HISS": 32, "r²SCAN": 28}, "Huang_Rhys_factor": {"HSE06": 18.0, "DD-r²SCAN": 20.0, "HISS": 20.0, "r²SCAN": 17.0}}], "electron_capture": {"reaction": "Ba_Hf–v_O(-2) + e⁻ → Ba_Hf–v_O(-3)", "centre": "repulsive", "energy_released_eV": {"HSE06": 0.09, "DD-r²SCAN": 0.48, "HISS": 0.2, "r²SCAN": -0.16}, "barrier_on_the_curves_eV": {"DD-r²SCAN": 0.03}, "Marcus's_barrier_eV": {"HSE06": 0.15, "DD-r²SCAN": 0.04, "HISS": 0.12, "r²SCAN": 0.27}, "absorbed_light_that_frees_the_carrier_eV": {"HSE06": 0.92, "DD-r²SCAN": 1.36, "HISS": 1.09, "r²SCAN": 0.61}, "direct_multiphonon_cross_section_at_300_K_cm²": {"HSE06": 1.8e-20, "DD-r²SCAN": 2.3e-18, "HISS": 6.4e-20, "r²SCAN": 1e-22}, "its_range_among_the_hybrids_in_decades": 2.1, "in_HSE06": {"coupling_eV_per_u½Å": 0.059, "coupling_taken_at": "Ba_Hf–v_O(-3)", "Sommerfeld_factor_at_300_K": 0.00016, "coefficient_at_300_K_cm³_per_s": 1.7e-13, "cross_section_cm²": {"150 K": 8.5e-23, "450 K": 2.3e-19}, "its_activation_energy_near_300_K_eV": 0.18}}, "hole_capture": {"reaction": "Ba_Hf–v_O(-3) + h⁺ → Ba_Hf–v_O(-2)", "centre": "attractive", "energy_released_eV": {"HSE06": 5.63, "DD-r²SCAN": 6.1, "HISS": 6.37, "r²SCAN": 4.74}, "barrier_on_the_curves_eV": {"HSE06": "over 2.5", "DD-r²SCAN": "over 2.5", "HISS": "over 2.5", "r²SCAN": "over 2.5"}, "Marcus's_barrier_eV": {"HSE06": "over 2.5", "DD-r²SCAN": "over 2.5", "HISS": "over 2.5", "r²SCAN": "over 2.5"}, "emitted_light_eV": {"HSE06": 4.8, "DD-r²SCAN": 5.22, "HISS": 5.48, "r²SCAN": 3.98}, "its_width_at_0_K_eV": {"HSE06": 0.48, "DD-r²SCAN": 0.49, "HISS": 0.5, "r²SCAN": 0.47}, "doubts_on_the_cross_section": "In HSE06 the capture releases over three times its relaxation energy, where one vibration gives far too little, and other routes usually take over. The coupling along the line is very weak, as it is where symmetry forbids it, so other vibrations, or a band just past the edge, may carry the capture. An attractive centre often captures much faster through its hydrogen-like states.", "direct_multiphonon_cross_section_at_300_K_cm²": {"HSE06": "under 1e-24", "DD-r²SCAN": "under 1e-24", "HISS": "under 1e-24", "r²SCAN": "under 1e-24"}, "in_HSE06": {"coupling_eV_per_u½Å": 0.0014, "coupling_taken_at": "Ba_Hf–v_O(-3)", "Sommerfeld_factor_at_300_K": 45.0}}, "agreement_between_methods": {"the_level_lies": {"in the gap's upper half": "HSE06, DD-r²SCAN and HISS", "outside the gap": "r²SCAN"}, "the_lower_barrier_on_the_curves_is": {"the electron's": "HSE06, DD-r²SCAN, HISS and r²SCAN"}, "the_electron's_capture_is": {"not inverted": "HSE06, DD-r²SCAN, HISS and r²SCAN"}, "the_hole's_capture_is": {"inverted": "HSE06, DD-r²SCAN, HISS and r²SCAN"}, "range_of_λ_among_the_hybrids_as_percent_of_its_mean": 8}, "atoms_in_HSE06": {"orbital_that_takes_the_carrier": "By Löwdin's projections at x = 0.5 and one k-point, which can make like atoms differ, it has 41% on Hf1 (mostly d), 14% on Hf3 (mostly d) and 9% on Hf2 (mostly d), and 6% on the half of the atoms that is furthest from the defect.", "bonds_and_near_distances_that_change_most_Å_from_-2_to_-3": ["Hf2–Hf1 3.334 → 3.235", "Hf5–O11 2.238 → 2.150", "Hf1–Ba1 3.482 → 3.399", "Hf3–O7 2.218 → 2.140", "Hf1–O12 2.350 → 2.416", "Hf1–O11 2.148 → 2.209", "Hf3–O13 2.055 → 2.113", "Hf1–O8 2.091 → 2.147", "Hf2–Ba1 3.236 → 3.204"], "shortest_distances_between_a_vacancy's_neighbours_Å": ["Hf–Ba 3.24 → 3.20 (3.31 in the perfect crystal)", "Hf–Hf 3.33 → 3.23 (3.41 in the perfect crystal)", "Hf–Ba 3.48 → 3.40 (3.91 in the perfect crystal)"], "columns": "atom | place at x = 0, in Å from the defect's middle | move to x = 1, in Å | moments at x = 0 and 1, in μB | Bader charges likewise", "nearest_atoms": ["Ba1 | 0.70 0.40 0.20 | -0.04 -0.01 0.03 | 0.00 0.04 | 1.44 1.42", "Hf1 | -1.92 -1.88 0.41 | 0.00 0.07 -0.01 | 0.00 0.40 | 2.07 1.81", "Hf2 | -1.50 0.21 -2.16 | -0.01 -0.03 0.04 | 0.00 0.07 | 2.32 2.23", "O1 | -0.14 2.53 0.81 | 0.01 0.02 -0.01 | 0.00 0.00 | -1.34 -1.34", "O2 | 1.91 -1.01 1.71 | 0.00 0.00 0.00 | 0.00 0.00 | -1.39 -1.39", "O3 | 0.18 1.32 -2.08 | -0.01 0.00 0.03 | 0.00 0.00 | -1.35 -1.35", "O4 | 2.29 -1.05 -1.19 | -0.01 0.01 0.00 | 0.00 0.00 | -1.39 -1.39", "O5 | -1.05 -1.16 2.24 | 0.00 -0.02 0.02 | 0.00 0.01 | -1.39 -1.40", "O6 | 2.23 1.80 1.86 | 0.00 0.00 0.00 | 0.00 0.00 | -1.40 -1.40", "O7 | -3.13 -0.92 -1.17 | -0.08 0.01 -0.02 | 0.00 0.02 | -1.44 -1.44", "O8 | -0.10 -2.87 0.69 | 0.02 0.00 0.02 | 0.00 0.02 | -1.39 -1.39", "O9 | 2.68 1.85 -1.01 | -0.01 -0.01 0.01 | 0.00 0.00 | -1.40 -1.40", "O10 | -0.29 -1.32 -2.77 | 0.05 0.04 -0.08 | 0.00 0.04 | -1.38 -1.38", "O11 | -3.44 -0.81 1.48 | -0.09 -0.02 0.06 | 0.00 0.03 | -1.42 -1.44", "Hf3 | -4.06 0.68 0.06 | 0.08 -0.03 0.01 | 0.00 0.13 | 2.75 2.63", "Hf4 | -3.69 -2.37 -2.56 | 0.01 -0.01 0.01 | 0.00 0.02 | 2.75 2.73", "O12 | -2.99 -3.50 1.72 | -0.01 -0.01 0.00 | 0.00 0.01 | -1.41 -1.41", "Hf5 | -4.52 -2.36 2.68 | 0.00 0.00 0.00 | 0.00 0.01 | 2.76 2.75", "O13 | -5.26 2.19 0.79 | 0.02 0.00 0.01 | 0.00 0.00 | -1.37 -1.37"]}, "curves_in_HSE06": {"columns": "x | Q in u½Å | the cell's energy in eV above its own minimum, of Ba_Hf–v_O(-2) | of Ba_Hf–v_O(-3). Brackets mark a point that the curve leaves out, as one charge's electrons are changing their state there or before it, and a dash one that wasn't obtained.", "points": ["-2.32 | -4.96 | 2.564 | –", "-1.67 | -3.56 | 1.384 | –", "-1.07 | -2.30 | 0.592 | –", "-0.51 | -1.09 | 0.137 | (0.646)", "0.00 | 0.00 | 0.000 | (0.428)", "0.25 | 0.53 | 0.033 | 0.259", "0.50 | 1.07 | 0.134 | 0.120", "0.75 | 1.60 | 0.303 | 0.031", "1.00 | 2.14 | 0.541 | 0.000", "1.54 | 3.29 | 1.287 | 0.150", "2.07 | 4.42 | 2.349 | 0.609", "2.61 | 5.57 | 3.752 | 1.407", "3.16 | 6.77 | 5.560 | 2.606"]}, "host_crystal": {"primitive_cell_Å": ["5.1136 0.0000 -0.0068", "0.0000 5.1816 0.0000", "-0.8647 0.0000 5.2237"], "supercell_matrix": [[-1, 2, -1], [1, 2, 1], [2, -1, -1]], "nearest_image_Å": 12.4, "means_over_directions_in_r²SCAN": {"optical_permittivity": 4.55, "static_permittivity": 17.6, "mean_longitudinal_optical_phonon_meV": 83}, "masses_of_one_band_and_valley_in_HSE06": {"electron": {"density_of_states": 1.6, "harmonic_mean": 1.3}, "hole": {"density_of_states": 3.1, "harmonic_mean": 2.7}}}, "notes_on_the_results": {"notes_with_values_in_HSE06_unless_they_name_another_method": ["At the other charge's structure Ba_Hf–v_O(-2) has a lower electronic state than the one whose values are given: by 0.08 eV in DD-r²SCAN (net spin 0 μB) and 0.07 eV in r²SCAN (net spin 0 μB).", "In r²SCAN the level lies outside the gap, so one of the two charges would give up its carrier to a band."]}, "run_times": ["HSE06 relaxation and search for lower electronic states in our DFT code, 3 runs (143 atoms): 39 to 49 s each on one H100.", "HSE06 in our DFT code: both charges' relaxations, the points of both curves, and the searches for lower electronic states (143 atoms): 270 s on one H100.", "HSE06 relaxation of the perfect supercell, and band edges in the primitive cell, in our DFT code (144 atoms): 19 s on one H200.", "HSE06 electron–phonon couplings with the band edges in our DFT code (143 atoms): 172 s on one H100.", "DD-r²SCAN in our DFT code: both charges' relaxations, the points of both curves, and the searches for lower electronic states (143 atoms): 364 s on one H100.", "DD-r²SCAN relaxation of the perfect supercell, and band edges in the primitive cell, in our DFT code (144 atoms): 17 s on one H200.", "HISS in our DFT code: both charges' relaxations, the points of both curves, and the searches for lower electronic states (143 atoms): 330 s on one H100.", "HISS relaxation of the perfect supercell, and band edges in the primitive cell, in our DFT code (144 atoms): 49 s on one H200.", "r²SCAN in our DFT code: both charges' relaxations, the points of both curves, and the searches for lower electronic states (143 atoms): 1,380 s on 32 vCPUs (AMD EPYC).", "r²SCAN relaxation of the perfect supercell, and band edges in the primitive cell, in our DFT code (144 atoms): 20 s on 32 vCPUs (AMD EPYC)."]}